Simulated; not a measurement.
{"formula": "Y3BiSe6", "space_group": "P2_1/m", "property": "electric field gradients and quadrupole couplings", "method": {"name": "r²SCAN+rVV10", "program": "dft", "known_error": "In our tests on 74 crystals, 83 quadrupole couplings of various elements lay typically 10% from the measured ones, and within 25% four times in five, though small ones can be far off."}, "notes": ["The gradients are for atoms at rest. Vzz is the tensor's principal value of largest size. A coupling is the size of eQVzz/h, for the isotope's tabulated quadrupole moment Q (Stone, IAEA, INDC(NDS)-0833, 2021, and for Bi arXiv:2503.19488). A site's number counts its element's sites in the structure's order. The gradients are calculated with harder PAW data than usual, which can change the gradients at elements other than Bi by about a tenth.", "Spin–orbit coupling is left out, which can move the gradients at and beside Bi. In our tests it moved some heavy elements' by next to nothing, and Bi's in Bi₂Se₃ by over half.", "The remaining notes are on the crystal's structure and ground state.", "Without spin–orbit coupling, the gap in r²SCAN+rVV10 of a compound of Pb, Bi or Po can be far wider than the real one, as it is in PbTe and Bi₂Te₃.", "With spin–orbit coupling a gap in r²SCAN+rVV10 is usually too narrow, so it needn't be nearer the real one than the gap without."], "caution": "The crystal's structure or ground state is in some doubt; see the notes after the results.", "structure": {"cell": {"a": 11.653, "b": 4.136, "c": 11.834, "beta": 109.4}, "sites": [["Y", "2e", 0.0693, 0.25, 0.1656], ["Y", "2e", 0.3404, 0.25, 0.9199], ["Y", "2e", 0.8298, 0.25, 0.505], ["Bi", "2e", 0.478, 0.25, 0.3141], ["Se", "2e", 0.0141, 0.25, 0.3814], ["Se", "2e", 0.1053, 0.25, 0.9371], ["Se", "2e", 0.3841, 0.25, 0.5297], ["Se", "2e", 0.5808, 0.25, 0.9068], ["Se", "2e", 0.6983, 0.25, 0.2542], ["Se", "2e", 0.764, 0.25, 0.7217]], "relaxed_in": "r²SCAN+rVV10", "starting_structure": "a calculated one from the Alexandria database"}, "values": {"sites": {"Y1": {"Vzz_1e21_V_per_m2": 1.85, "asymmetry": 0.22}, "Y2": {"Vzz_1e21_V_per_m2": -2.1, "asymmetry": 0.68}, "Y3": {"Vzz_1e21_V_per_m2": -4.2, "asymmetry": 0.4}, "Bi": {"Vzz_1e21_V_per_m2": -11.6, "asymmetry": 0.2, "Vzz_axis": "along a", "isotope": "209Bi", "quadrupole_coupling_size_MHz": 119, "highest_NQR_line_MHz": 19.7}, "Se1": {"Vzz_1e21_V_per_m2": 2.63, "asymmetry": 0.41}, "Se2": {"Vzz_1e21_V_per_m2": 0.8, "asymmetry": 0.56}, "Se3": {"Vzz_1e21_V_per_m2": -14.7, "asymmetry": 0.03}, "Se4": {"Vzz_1e21_V_per_m2": -8.59, "asymmetry": 0.49}, "Se5": {"Vzz_1e21_V_per_m2": 14.8, "asymmetry": 0.27}, "Se6": {"Vzz_1e21_V_per_m2": 3.01, "asymmetry": 0.77}}}, "ground_state": {"method": "r²SCAN+rVV10", "program": "dft", "energy_above_hull_meV_per_atom": 29, "magnetic_order": "none"}, "notes_on_the_results": {"notes": ["By Löwdin's projections, Bi's p orbital along the axis of Vzz holds 0.76 electrons, and the two across it 0.73 each on average. These counts move charge from anions to cations, so they compare only between sites with like neighbours, and to about 0.03 electron. In our tests an imbalance of under 0.2 electron followed the gradient poorly.", "The remaining notes are on the crystal's structure and ground state.", "The ground state's band edges weren't searched for again with spin–orbit coupling, so its gap with that may be too wide."]}, "run_times": {"this_property": ["r²SCAN+rVV10 single point with electric field gradients (20 atoms, 84 k-points, 800 eV cutoff): 52 s on 16 vCPUs (AMD EPYC).", "r²SCAN+rVV10 single point (20 atoms, 84 k-points): 19 s on 16 vCPUs (AMD EPYC).", "Together these used 19 vCPU-minutes."]}}